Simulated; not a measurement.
{"formula": "Sb3AsS6", "space_group": "Cmc2_1", "property": "one free layer's structure and bands, and the energy to peel it off the crystal", "method": {"name": "r²SCAN+rVV10, with HSE06 for the gap that is marked so", "program": "dft", "known_error": "In our tests its exfoliation energies lay within the wide scatter of measurements for three crystals and 35% under the one measurement for a fourth, the gaps of 11 monolayers were on average a fifth narrower than tunnelling spectra give on a substrate (which itself narrows them), and the ionisation energies of three dichalcogenides were within 0.15 eV of the usual values on a substrate, so that with the narrow gaps their affinities came out 0.4 to 0.6 eV too large, while wide-gap BN's ionisation energy was 1.5 eV too small. Those tests were all without HSE06."}, "notes": ["Energies are for each Å² that the layer has in the crystal.", "The layer's other figures leave out spin–orbit coupling.", "The layer was relaxed with about 14 Å of vacuum between its images, keeping its symmetry, and wasn't tested for distortions or unstable vibrations. Its cell is converged to about 0.3% by its stress, with any steps made between relaxations in fixed cells.", "The space group and the ground state are the bulk crystal's, as are the sizes of the errors in the later notes, though their warnings about the method hold for the layer too.", "The remaining notes are on the crystal's structure and ground state.", "The gap in r²SCAN+rVV10 is typically 20 to 30% too narrow, by our tests."], "caution": "Some of these results are doubtful; see the notes after them.", "values": {"exfoliation_energy_meV_per_Å2": 20.3, "exfoliation_energy_meV_per_atom": 70, "exfoliation_energy_without_relaxing_the_layer_meV_per_Å2": 26.7, "exfoliation_energy_from_a_better_stacking_meV_per_Å2": 20.8, "layer_band_gap_eV": 2.01, "layer_gap_is_direct": true, "layer_valence_top_at": "Γ", "layer_conduction_bottom_at": "Γ", "layer_band_gap_hse06_eV": 2.56, "layer_band_gap_with_spin_orbit_eV": 1.98, "layer_ionisation_energy_eV": 6.31, "layer_electron_affinity_eV": 4.3, "layer_magnetic_order": "none", "layer_thickness_between_outermost_nuclei_Å": 7.28, "layer_strain_when_freed_percent": {"least": -7.8, "greatest": 1.4}, "layer_spacing_in_the_crystal_Å": 7.77, "shortest_contact_between_layers_Å": 3.32}, "structure": {"free_layer": {"layer_group_in_its_standard_setting": "pm2_1n", "cell": {"a": 6.137, "b": 10.599, "gamma": 90.0}, "columns": ["element", "x", "y", "height_Å"], "atoms": [["Sb", 0.5431, 0.5, -2.455], ["Sb", 0.9171, 0.1855, -2.083], ["Sb", 0.9171, 0.8145, -2.083], ["Sb", 0.4171, 0.3145, 2.083], ["Sb", 0.4171, 0.6855, 2.083], ["Sb", 0.0431, 0.0, 2.455], ["As", 0.4461, 0.0, -1.335], ["As", 0.9461, 0.5, 1.335], ["S", 0.7338, 0.3322, -3.641], ["S", 0.7338, 0.6678, -3.641], ["S", 0.805, 0.0, -3.436], ["S", 0.6206, 0.164, -0.404], ["S", 0.6206, 0.836, -0.404], ["S", 0.6484, 0.5, -0.025], ["S", 0.1484, 0.0, 0.025], ["S", 0.1206, 0.336, 0.404], ["S", 0.1206, 0.664, 0.404], ["S", 0.305, 0.5, 3.436], ["S", 0.2338, 0.1678, 3.641], ["S", 0.2338, 0.8322, 3.641]], "relaxed_in": "r²SCAN+rVV10"}, "bulk_crystal": {"cell": {"a": 10.45, "b": 15.54, "c": 6.658}, "sites": [["Sb", "4a", 0, 0.1093, 0], ["Sb", "8b", 0.1907, 0.3799, 0.103], ["As", "4a", 0, 0.3273, 0.529], ["S", "4a", 0, 0.2544, 0.8337], ["S", "4a", 0, 0.4619, 0.2236], ["S", "8b", 0.1625, 0.2635, 0.3622], ["S", "8b", 0.17, 0.029, 0.8213]], "relaxed_in": "r²SCAN+rVV10", "starting_structure": "a calculated one from the Alexandria database"}}, "ground_state": {"method": "r²SCAN+rVV10", "program": "dft", "energy_above_hull_meV_per_atom": 102, "magnetic_order": "none"}, "notes_on_the_results": {"notes": ["By an estimate from runs of rigid layers, the crystal would gain 0.6 meV/Å² by sliding its layers to another stacking.", "Where the edges lie is less sure than the gap, since other valleys may come close.", "In HSE06, by the DFT code, at the same positions and without spin–orbit coupling, the layer's gap is 2.56 eV, direct or nearly so. The crystal's gap in HSE06 is 2.13 eV.", "In the DFT code's r²SCAN+rVV10, the layer's gap is 1.98 eV with spin–orbit coupling and 2.01 eV without.", "The shortest contact between the crystal's layers is Sb–S, which may be partly a chemical bond, unlike those in the van der Waals crystals of our tests.", "The remaining notes are on the crystal's structure and ground state.", "The crystal's relaxation moved far from the starting structure.", "Another structure of this formula, one from the Materials Project in space group Pmc2_1, whose strongest bonds, judged by their lengths, form chains, lies 82 meV per atom below the crystal."]}, "run_times": {"this_property": ["r²SCAN+rVV10 single point, 7 runs (20 atoms): from 23 s (12 k-points, cell with vacuum) to 38 s (48 k-points) on 4 vCPUs, summing to 3.8 min.", "r²SCAN+rVV10 single point, 66 runs (20 atoms, 48 k-points): 11 to 28 s each on 16 vCPUs, summing to 18 min.", "r²SCAN+rVV10 relaxation in a fixed cell, 8 runs (20 atoms, 12 k-points, cell with vacuum): from 18 s (6 steps) to 29 s (10 steps) on 16 vCPUs (AMD EPYC), summing to 2.9 min.", "r²SCAN+rVV10 single point with band energies, 4 runs (20 atoms, cell with vacuum): from 16 s (12 k-points, bands at 8 k-points) to 39 s (8 k-points, bands at 8 k-points) on 16 vCPUs, summing to 1.8 min.", "HSE06 single point with band energies, 2 runs (20 atoms): 26 s (4 k-points, bands at 1 k-point, cell with vacuum) and 37 s (36 k-points, bands at 2 k-points) on 32 vCPUs (AMD EPYC).", "r²SCAN+rVV10+SOC single point with band energies (20 atoms, 6 k-points, bands at 11 k-points, cell with vacuum): 54 s on 16 vCPUs (AMD EPYC).", "Together these used 7.0 vCPU-hours."]}}